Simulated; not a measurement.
{"formula": "AuSnIrS3", "space_group": "Cmcm", "property": "Bader charges", "method": {"name": "r²SCAN, with Bader's analysis of the density", "program": "our DFT code", "known_error": "In our tests on over 100 crystals, our DFT code's and VASP's mean charges of an element differed by 0.01 e in the median, and by about 0.3 e at most, in perchlorates, where our DFT code's match a calculation with all the electrons."}, "notes": ["Sites are numbered by element in the order of the structure's list, and are given only where an element's atoms differ by 0.05 e or more.", "A Bader charge is not an oxidation state: in a salt it's usually smaller, and in an alloy it also counts how the atoms share the space.", "Our own script averages the atoms' charges, and gives any maximum of the density on a bond between two like atoms of a non-metal or metalloid to those atoms.", "Electrons between the atoms, as in an electride, count as an atom's unless the density has a maximum there.", "The values leave out spin–orbit coupling."], "values": {"mean_charges_e": {"Au": -0.19, "Sn": 1.26, "Ir": 0.64, "S": -0.57}, "charges_of_unlike_sites_e": {"S1": -0.64, "S2": -0.54}, "mean_basin_volumes_Å3": {"Au": 27.9, "Sn": 18.5, "Ir": 15.8, "S": 20.4}}, "structure": {"cell": {"a": 3.599, "b": 15.269, "c": 8.995}, "sites": [["Au", "4c", 0, 0.302, 0.25], ["Sn", "4c", 0, 0.6681, 0.25], ["Ir", "4a", 0, 0, 0], ["S", "4c", 0, 0.045, 0.25], ["S", "8f", 0, 0.3985, 0.0276]], "relaxed_in": "r²SCAN", "starting_structure": "a calculated one from the Open Quantum Materials Database"}, "ground_state": {"method": "r²SCAN", "program": "our DFT code", "energy_above_hull_meV_per_atom": 84, "magnetic_order": "none"}, "run_times": {"this_property": ["Our DFT code, r²SCAN single point with Bader charges (12 atoms, 432 k-points): 16 s on 16 vCPUs (AMD EPYC)."]}}